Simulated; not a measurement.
{"fragment": "SiCl3OC(CH3)(CHC(CH3)(O))", "formula": "SiC5H7O2Cl3", "face": "CoSi(100)", "about": "Part of a network of reactions for the thermal atomic layer deposition of CoSi on itself. The slab was cut from the crystal at rev-vdW-DF2's lattice (a = 4.419 Å), and is 7.5 Å thick, with its lowest 50% of atoms held and Co and Si outermost. In rev-vdW-DF2 it had the lowest surface energy, by only 1 to 3%, of 29 endings of 6 low-index faces that aren't polar, each in its smallest cell, at chemical potentials midway between those of the film's equilibria with its two neighbouring solids. In rev-vdW-DF2's tests of this slab with Cl, CO and an adatom, a finer k-mesh than the energies' moved an energy of adsorption by up to 0.008 eV (0.5%), a wider cell (where the site was the same) by 0.005 eV (0.3%), and more held layers by 0.01 eV (0.7%), where the percentages are of those energies' mean size. The clean slab has no moment in rev-vdW-DF2, but r²SCAN+rVV10 has a magnetic state that is 20 meV an atom lower, which isn't used.", "method": "Plane-wave PAW DFT. rev-vdW-DF2 made the structures and vibrations, from starts that learned potentials proposed, and r²SCAN+rVV10, optB88-vdW and RPBE are single points on those structures. optB88-vdW is close kin to rev-vdW-DF2, so their agreement shows little, and RPBE has no dispersion, so it binds large fragments too weakly. A star marks what is adsorbed. Each fragment is alone in its cell on a clean face, where a film that grows is crowded and rough. Energies are electronic, with no zero-point energy unless they say so. The slab is Co64Si64, with its lowest 64 atoms held, in a cell of 1.56 nm² by 25 Å, with a dipole correction. Its k-mesh is 2×2 shifted for structures and 2×2 shifted for energies, which are extrapolated from a Gaussian smearing of 0.2 eV. Each energy had a search for lower electronic states. rev-vdW-DF2's also tested for a magnet, and the other methods have spin only where it found one. Free molecules and solids were relaxed in rev-vdW-DF2 too, in cells and meshes of their own, and each method has one cutoff for them and the slab. Atoms count as bonded within 1.22 times the sum of their covalent radii plus 0.1 Å, and hollows of different stacking aren't told apart. Wavenumbers are with the slab held still, so by the reduced mass the stretch of a bond to one of its atoms is too low, by up to about half where that atom is much the lighter.", "search": "The learned potential PET-MAD relaxed 112 starts, which were made by bringing the free molecule down onto the face, so a form that lies behind a barrier isn't among them. It then tried 96 changes to the lowest. Another learned potential relaxed 144 more starts. DFT relaxed 4 of the proposed structures.", "known_errors": ["Against 9 binding energies of H, O and small molecules on Ru, Rh and Ir, derived from measurements, the mean absolute error was 0.33 eV (29% of the mean size) in rev-vdW-DF2, 0.49 (43%) in r²SCAN+rVV10, 0.33 (29%) in optB88-vdW and 0.29 (25%) in RPBE. In rev-vdW-DF2, all of them were too strong. RPBE's error is mostly that of NH₃ and two alkanes, which it binds too weakly or not at all. In rev-vdW-DF2, 7 differences between them of over 0.2 eV (0.61 on average) were 25% off, and 100% had the right sign. So rev-vdW-DF2 missed our pass mark (0.2 eV and 25%, with differences under 50% off and 85% right in sign). Trends between faces are barely tested. No measured case had a halogen, a precursor or a large ligand, or was on Mo or a compound.", "A random 75 early fragments were searched again, about three times as hard and from another seed. In rev-vdW-DF2 that found a state over 0.1 eV lower (3% of a mean formation energy) in 6 of them, by at most 0.8 eV. The larger ones among them had had about 50 to 65 starts on PET-MAD, where later ones have 112."], "adsorption_energy_eV": {"reaction": "SiCl3OC(CH3)(CHC(CH3)(O))(g) → SiCl3OC(CH3)(CHC(CH3)(O))*", "rev-vdW-DF2": -2.15, "r²SCAN+rVV10": -2.42, "optB88-vdW": -2.23, "RPBE": 0.0, "range": "2.42 eV, 142% of their mean size (0.27 eV without RPBE)", "signs": "too near zero to tell"}, "formation_energy_eV": {"reaction": "5 CH4(g) + 2 H2O(g) + SiH4(g) + 3 HCl(g) → SiCl3OC(CH3)(CHC(CH3)(O))* + 12 H2(g)", "rev-vdW-DF2": 0.36, "r²SCAN+rVV10": 0.62, "optB88-vdW": 0.05, "RPBE": 4.04, "range": "3.99 eV, 315% of their mean size (0.57 eV without RPBE)", "signs": "agree"}, "desorption": {"about": "Whole, by detailed balance with an ideal gas, assuming that every collision sticks with no barrier, on 15 sites a nm². It may react sooner. The adsorbate's atoms vibrate harmonically on a rigid slab, with imaginary modes and those under 50 cm⁻¹ raised to that, which understates the entropy of what is loosely bound.", "°C": [200, 300, 400], "rev-vdW-DF2_zero_point_change_on_adsorbing_eV": -0.04, "free_energy_of_adsorption_at_10_Pa_eV": {"rev-vdW-DF2": [-0.64, -0.32, 0.0], "r²SCAN+rVV10": [-0.91, -0.59, -0.27], "optB88-vdW": [-0.72, -0.4, -0.09]}, "log10_rate_constant_per_s": {"rev-vdW-DF2": [-3.1, 0.9, 3.6], "r²SCAN+rVV10": [-5.9, -1.5, 1.6], "optB88-vdW": [-4.0, 0.1, 3.0], "range": [2.8, 2.4, 2.0]}, "unbound_at_this_structure_or_too_weakly_bound_for_a_rate_in": ["RPBE"]}, "in_rev-vdW-DF2": {"bonded": "O to 1 Si; C to 1 Co (×2); Cl to 1 Co", "bonds_to_the_slab_Å": {"O6–Si(s)": [1.81], "C7–Co(s)": [2.14], "C9–Co(s)": [2.02], "Cl17–Co(s)": [2.42]}, "own_bonds_Å": {"C1–C5": 1.48, "C5–O6": 1.32, "C5–C7": 1.41, "C7–C9": 1.45, "C9–C10": 1.51, "C9–O14": 1.43, "O14–Si15": 1.6, "Si15–Cl16": 2.04, "Si15–Cl17": 2.09, "Si15–Cl18": 2.04}, "bader_charge_e": -0.81, "bader_charges_e": {"C1": 0.01, "C5": 0.64, "O6": -1.3, "C7": -0.1, "C9": 0.35, "C10": 0.03, "O14": -1.39, "Si15": 2.95, "Cl16": -0.73, "Cl17": -0.7, "Cl18": -0.73}, "work_function_eV": {"clean": 4.79, "with_it": 4.29}, "d_band_centre_of_the_bonded_atoms_when_clean_eV": -1.05, "largest_move_of_a_slab_atom_Å": 0.24, "wavenumbers_cm-1": "24 44 60 76 90 98 104 125 159 167 176 209 210 216 246 262 275 299 308 358 381 404 461 488 527 565 584 625 679 862 899 931 965 985 1011 1035 1079 1186 1227 1294 1309 1351 1364 1406 1411 1424 1461 2487 2898 2952 2995 3020 3048 3065", "poses_and_their_eV_above_it_on_the_structures_mesh": [["O to 1 Si; C to 1 Co (×2); Cl to 1 Co", 0.0], ["C to 1 Co and 1 Si; O to 1 Si; C to 1 Co; C to 1 Si; Cl to 1 Co", 0.14], ["O to 1 Si; C to 1 Co (×2); Cl to 1 Co", 0.19], ["C to 1 Co (×2); O to 1 Si; Cl to 1 Co", 0.22]], "structure_Å": "C1 0.00 0.00 2.82; H2 0.61 -0.62 3.49; H3 -0.95 0.29 3.29; H4 -0.30 -0.64 1.93; C5 0.71 1.17 2.28; O6 -0.06 2.12 1.77; C7 2.11 1.22 2.20; H8 2.63 0.36 2.63; C9 2.91 2.41 2.00; C10 4.27 2.43 2.65; H11 4.89 3.26 2.25; H12 4.81 1.49 2.47; H13 4.16 2.59 3.74; O14 2.28 3.68 2.21; Si15 1.40 4.48 3.28; Cl16 0.91 3.37 4.94; Cl17 -0.38 5.14 2.40; Cl18 2.40 6.16 3.84; Si(s) 0.36 2.67 0.10; Co(s) 2.61 1.64 0.16; Co(s) -0.58 4.83 0.01"}, "run_times": ["a search for a fragment's poses with the learned potential PET-MAD (146 atoms): 1,699 s on 16 vCPUs (AMD EPYC).", "relaxations with a learned potential, and not DFT (146 atoms): 33 s on one shared H100.", "rev-vdW-DF2 relaxation of a slab, 5 runs (128 to 146 atoms): 64 to 258 s each on 16 vCPUs (AMD EPYC).", "rev-vdW-DF2 single point on a slab, with a search for lower electronic states, 3 runs (128 to 146 atoms): 55 to 2,337 s each on 16 vCPUs (AMD EPYC).", "r²SCAN+rVV10 single point on a slab, with a search for lower electronic states, 2 runs (128 to 146 atoms): 196 to 325 s each on 16 vCPUs (AMD EPYC).", "optB88-vdW single point on a slab, with a search for lower electronic states, 2 runs (128 to 146 atoms): 63 to 103 s each on 16 vCPUs (AMD EPYC).", "RPBE single point on a slab, with a search for lower electronic states, 2 runs (128 to 146 atoms): 44 to 69 s each on 16 vCPUs (AMD EPYC).", "rev-vdW-DF2 force constants of an adsorbate by finite differences in the DFT code, 3 runs (146 atoms): 1,407 to 1,516 s each on 16 vCPUs (AMD EPYC)."]}